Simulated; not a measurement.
{"material": "amorphous Ca₀.₆La₀.₄O₁.₂ on Si", "family": "amorphous insulators on silicon, germanium and other cubic channels", "design": {"channel": "Si", "host": "Ca", "guest": "La", "share": 0.4, "nitrogen": 0}, "what": "one cell of amorphous Ca₀.₆La₀.₄O₁.₂", "formula": "Ca27La18O54", "method": "Quenched from the melt with the learned potential PET-MAD, which also gave the vibrations, and relaxed with its cell in r²SCAN (our DFT code). The gap with vibrations is from one snapshot, so its difference from the gap at rest is noisy. A gap is at Γ. It passes over one filled level for every 20 anions, and up to as many empty ones that are spread over fewer than ten atoms. The optical permittivity is from r²SCAN in VASP.", "check_against_measurements": {"summary": "This method failed its check, against internal photoemission from one group on 12 channels and photoemission from seven groups on silicon. Between channels, a change in the insulator's conduction edge over the channel's valence edge was 0.68 eV off (root mean square), where 0.5 was allowed and predicting no change gives 0.70. A change of insulator was 0.69 eV off for electrons, against 0.64, and 0.87 for holes, against 0.92. Without silica, both were about twice as far off as predicting no change. Against internal photoemission, the conduction edges of insulators other than silica lay 0.5 eV too low on silicon, on average, and 0.5 eV too high on germanium. Barriers for holes were 0.7 eV too high on average, and Al₂O₃'s and HfO₂'s on silicon 0.9 to 2.3 eV too high. Nine of the alloy channels weren't compared, SiGe among them. The channel's gap, which the barrier for electrons subtracts, is unchecked, as are the density, the permittivity and the bonds.", "properties": {}}, "caveats": ["By our own rule, a cell is partly crystallised if its cations' strongest Bragg peak is over half a perfect crystal's. Glassy ones have 0.15 to 0.4 of it, and some lie between.", "The hybrid's gaps of these glasses can miss those of real films by about 2 eV either way. Silica's is 9.9 eV against a measured 8.9 (Afanas'ev and Stesmans, 2000)."], "quench_ps": 13.8, "partly_crystallised": false, "density_g_cm3": 4.449, "optical_permittivity_zz": 3.714, "gap_ev": {"r2scan": 3.635, "hse06": 4.582, "dielectric_dependent_pbe0": 5.476, "dielectric_dependent_pbe0_with_vibrations": 5.122}, "cations": {"Ca": {"anions_around": 5.407, "median_bond_angstrom": 2.345}, "La": {"anions_around": 5.944, "median_bond_angstrom": 2.443}}, "largest_force_left_ev_angstrom": 0.019, "structure_from_learned_potential": {"lattice_angstrom": [[12.143, 0.0, 0.0], [0.0, 12.143, 0.0], [0.0, 0.0, 12.143]], "sites_fractional": [["La", 0.5801, 0.8157, 0.1721], ["La", 0.23, 0.329, 0.5706], ["O", 0.2693, 0.938, 0.2969], ["Ca", 0.5078, 0.0567, 0.4564], ["Ca", 0.8653, 0.1547, 0.9587], ["O", 0.2183, 0.6143, 0.2352], ["La", 0.0739, 0.6668, 0.9399], ["Ca", 0.9354, 0.4333, 0.0192], ["O", 0.6568, 0.9463, 0.5901], ["O", 0.6991, 0.0956, 0.8896], ["Ca", 0.6243, 0.2951, 0.8923], ["O", 0.1823, 0.5379, 0.8653], ["La", 0.7426, 0.9064, 0.9335], ["Ca", 0.3643, 0.8294, 0.4169], ["O", 0.9224, 0.6914, 0.594], ["O", 0.6022, 0.391, 0.7075], ["O", 0.4587, 0.6609, 0.4457], ["La", 0.7143, 0.3331, 0.5458], ["O", 0.525, 0.2223, 0.0188], ["O", 0.008, 0.361, 0.1759], ["Ca", 0.4093, 0.2946, 0.35], ["Ca", 0.663, 0.0924, 0.7096], ["La", 0.167, 0.2392, 0.1138], ["O", 0.9593, 0.9762, 0.9546], ["O", 0.8311, 0.2052, 0.6699], ["O", 0.5291, 0.9851, 0.1017], ["O", 0.9406, 0.5395, 0.8334], ["O", 0.2054, 0.7923, 0.013], ["Ca", 0.8034, 0.6284, 0.7439], ["O", 0.515, 0.1565, 0.3002], ["La", 0.5245, 0.5569, 0.5955], ["O", 0.7684, 0.8451, 0.11], ["Ca", 0.4685, 0.2707, 0.6429], ["O", 0.2448, 0.3829, 0.0381], ["Ca", 0.5597, 0.5591, 0.3188], ["Ca", 0.3348, 0.5155, 0.7761], ["Ca", 0.1874, 0.7963, 0.1995], ["La", 0.3143, 0.042, 0.6829], ["O", 0.9725, 0.5983, 0.0938], ["Ca", 0.4041, 0.7759, 0.9243], ["O", 0.6696, 0.6912, 0.6113], ["O", 0.1062, 0.7456, 0.7593], ["La", 0.339, 0.5316, 0.113], ["Ca", 0.6419, 0.8008, 0.4393], ["Ca", 0.9941, 0.8926, 0.7682], ["Ca", 0.8578, 0.7075, 0.2044], ["O", 0.3456, 0.16, 0.5214], ["O", 0.1976, 0.7426, 0.4712], ["O", 0.5234, 0.8981, 0.3441], ["O", 0.0154, 0.2728, 0.9243], ["O", 0.2646, 0.2003, 0.2734], ["O", 0.4246, 0.6788, 0.7509], ["O", 0.8077, 0.1164, 0.1335], ["O", 0.0114, 0.8305, 0.245], ["O", 0.4827, 0.1194, 0.7485], ["O", 0.0888, 0.1883, 0.5132], ["Ca", 0.8047, 0.5939, 0.4773], ["Ca", 0.0137, 0.137, 0.6721], ["O", 0.4557, 0.6884, 0.0875], ["O", 0.5656, 0.8691, 0.876], ["Ca", 0.8028, 0.8332, 0.6218], ["O", 0.6826, 0.691, 0.2924], ["O", 0.2776, 0.089, 0.042], ["O", 0.7917, 0.3381, 0.9448], ["La", 0.0055, 0.7844, 0.4314], ["La", 0.1676, 0.083, 0.3755], ["La", 0.0603, 0.5704, 0.6676], ["O", 0.1338, 0.0307, 0.7594], ["La", 0.8962, 0.2336, 0.2439], ["La", 0.1723, 0.9715, 0.9437], ["O", 0.9216, 0.982, 0.6196], ["O", 0.3835, 0.8932, 0.5906], ["O", 0.4055, 0.4081, 0.5124], ["O", 0.8302, 0.8, 0.8027], ["O", 0.8638, 0.4589, 0.602], ["O", 0.1249, 0.4444, 0.4368], ["O", 0.3346, 0.9368, 0.8472], ["Ca", 0.0529, 0.5252, 0.255], ["Ca", 0.6206, 0.1412, 0.151], ["O", 0.0663, 0.3541, 0.6862], ["O", 0.9375, 0.6265, 0.3567], ["La", 0.2799, 0.564, 0.4196], ["O", 0.4075, 0.4659, 0.2682], ["Ca", 0.9835, 0.3441, 0.5038], ["O", 0.0356, 0.109, 0.2343], ["Ca", 0.924, 0.9624, 0.1479], ["Ca", 0.2672, 0.75, 0.6557], ["La", 0.4729, 0.0599, 0.9343], ["Ca", 0.1711, 0.3501, 0.861], ["O", 0.2466, 0.5577, 0.6224], ["O", 0.6485, 0.4897, 0.461], ["O", 0.3145, 0.3296, 0.7403], ["O", 0.8215, 0.8765, 0.4315], ["Ca", 0.3853, 0.0543, 0.2041], ["La", 0.8904, 0.3566, 0.7779], ["O", 0.8433, 0.242, 0.4231], ["La", 0.8023, 0.0546, 0.4928], ["Ca", 0.5348, 0.8306, 0.6972], ["O", 0.6204, 0.1733, 0.544]]}, "structure_after_r2scan": {"lattice_angstrom": [[11.741, -0.059, 0.7], [-0.059, 11.81, -1.107], [0.7, -1.107, 12.113]], "sites_fractional": [["La", 0.586, 0.7559, 0.1478], ["La", 0.2746, 0.3699, 0.5788], ["O", 0.2474, 0.9058, 0.2706], ["Ca", 0.4958, 0.0907, 0.5136], ["Ca", 0.9544, 0.1412, 0.9761], ["O", 0.2206, 0.5924, 0.2201], ["La", 0.9211, 0.7116, 0.9407], ["Ca", 0.0117, 0.4768, 0.0652], ["O", 0.6148, 0.9585, 0.5734], ["O", 0.8107, 0.1057, 0.8729], ["Ca", 0.6975, 0.2407, 0.0179], ["O", 0.1747, 0.4924, 0.9598], ["La", 0.7133, 0.9457, 0.9497], ["Ca", 0.3424, 0.8352, 0.3895], ["O", 0.9046, 0.7056, 0.6], ["O", 0.6111, 0.466, 0.6685], ["O", 0.4447, 0.6791, 0.4301], ["La", 0.6901, 0.3309, 0.5057], ["O", 0.5315, 0.1585, 0.1212], ["O", 0.0419, 0.3738, 0.1952], ["Ca", 0.4577, 0.2747, 0.2926], ["Ca", 0.6882, 0.1242, 0.7475], ["La", 0.2, 0.2365, 0.1438], ["O", 0.9725, 0.9264, 0.9505], ["O", 0.8593, 0.2219, 0.6625], ["O", 0.5316, 0.9036, 0.053], ["O", 0.888, 0.5399, 0.8182], ["O", 0.2386, 0.7763, 0.9851], ["Ca", 0.7579, 0.5857, 0.7087], ["O", 0.5861, 0.1765, 0.3755], ["La", 0.4726, 0.5871, 0.6227], ["O", 0.7727, 0.832, 0.0971], ["Ca", 0.5057, 0.3317, 0.7447], ["O", 0.3153, 0.2929, 0.989], ["Ca", 0.5748, 0.5215, 0.321], ["Ca", 0.2314, 0.6115, 0.8338], ["Ca", 0.1487, 0.7552, 0.1633], ["La", 0.2291, 0.0755, 0.6603], ["O", 0.98, 0.6645, 0.0918], ["Ca", 0.4298, 0.7796, 0.936], ["O", 0.6476, 0.6781, 0.5666], ["O", 0.0819, 0.7117, 0.7837], ["La", 0.3458, 0.4999, 0.0707], ["Ca", 0.6074, 0.8008, 0.4295], ["Ca", 0.9523, 0.8442, 0.7491], ["Ca", 0.8507, 0.7438, 0.2401], ["O", 0.3623, 0.2182, 0.6407], ["O", 0.1703, 0.7266, 0.465], ["O", 0.5158, 0.9027, 0.3027], ["O", 0.0714, 0.2005, 0.8353], ["O", 0.2875, 0.1733, 0.285], ["O", 0.3849, 0.751, 0.7533], ["O", 0.7887, 0.1122, 0.1213], ["O", 0.0056, 0.8926, 0.2675], ["O", 0.5853, 0.2505, 0.8802], ["O", 0.0848, 0.1037, 0.5242], ["Ca", 0.8019, 0.5855, 0.4526], ["Ca", 0.9715, 0.0878, 0.7], ["O", 0.4703, 0.642, 0.0281], ["O", 0.5895, 0.9757, 0.8217], ["Ca", 0.7221, 0.8368, 0.6575], ["O", 0.6731, 0.6668, 0.2716], ["O", 0.2767, 0.0523, 0.0495], ["O", 0.8746, 0.3325, 0.0163], ["La", 0.9906, 0.8156, 0.4638], ["La", 0.1187, 0.0515, 0.3276], ["La", 0.0371, 0.5588, 0.6288], ["O", 0.1108, 0.9316, 0.7086], ["La", 0.8717, 0.2757, 0.2359], ["La", 0.1813, 0.928, 0.9126], ["O", 0.868, 0.9514, 0.6222], ["O", 0.3529, 0.9394, 0.5582], ["O", 0.4438, 0.4285, 0.4622], ["O", 0.7727, 0.7801, 0.8237], ["O", 0.8654, 0.4572, 0.5565], ["O", 0.1317, 0.4276, 0.4547], ["O", 0.3258, 0.0232, 0.8087], ["Ca", 0.0704, 0.5212, 0.3233], ["Ca", 0.6276, 0.0523, 0.2205], ["O", 0.0866, 0.3826, 0.6912], ["O", 0.9428, 0.6523, 0.3496], ["La", 0.3009, 0.5558, 0.3928], ["O", 0.4247, 0.4449, 0.2262], ["Ca", 0.9855, 0.2894, 0.527], ["O", 0.0343, 0.1267, 0.1618], ["Ca", 0.9166, 0.97, 0.1412], ["Ca", 0.2329, 0.7743, 0.6372], ["La", 0.4413, 0.1278, 0.9458], ["Ca", 0.2203, 0.3321, 0.8451], ["O", 0.2561, 0.5777, 0.6081], ["O", 0.7314, 0.4174, 0.3399], ["O", 0.352, 0.4536, 0.7515], ["O", 0.7955, 0.8645, 0.406], ["Ca", 0.3809, 0.0004, 0.1782], ["La", 0.9177, 0.347, 0.8148], ["O", 0.8693, 0.199, 0.399], ["La", 0.7834, 0.0465, 0.4938], ["Ca", 0.4628, 0.9141, 0.6981], ["O", 0.6196, 0.2003, 0.611]]}, "run_times": ["r²SCAN and HSE06 on the channel's crystal in our DFT code (8 atoms): 26 s on 16 vCPUs (Intel Xeon).", "melt, quench and vibrations of the glass with PET-MAD, 6 runs (99 atoms): 1,885 to 1,964 s each on 4 vCPUs (AMD EPYC).", "r²SCAN relaxation of the glass in our DFT code, 6 runs (99 atoms): 185 to 927 s each on 16 vCPUs (AMD EPYC, Intel Xeon).", "levels of the glass in our DFT code, once with HSE06 and twice with dielectric-dependent PBE0, 6 runs (99 atoms): 221 to 698 s each on 16 vCPUs (AMD EPYC).", "melt and quench of the insulator on the channel with PET-MAD, 10 runs (214 atoms): 634 to 1,375 s each on 16 vCPUs (AMD EPYC, Intel Xeon).", "r²SCAN relaxation of the stack in our DFT code, 10 runs (214 atoms): 192 to 502 s each on 16 vCPUs (AMD EPYC, Intel Xeon)."]}